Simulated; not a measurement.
{"formula": "CrPaO5", "space_group": "C2", "property": "effective masses", "method": {"name": "r²SCAN without spin–orbit coupling or phonons, as the bare bands' conductivity masses, averaged over each edge's carriers at 300 K", "program": "The DFT code and BoltzTraP2 26.3.1"}, "notes": ["A carrier's mass is the harmonic mean over directions.", "The distance to the next band is the least at one k-point, among the states within 0.1 eV of the edge.", "The moments are held in their order, which a real crystal may have lost at 300 K. Another order, even of nearly the same energy, can halve or double a heavy mass.", "Values are capped at 50 mₑ. A heavier mass is only rough, and the interpolation's noise can make it far too light.", "In reality an actinide's 5f bands are much changed by spin–orbit coupling and by correlation, which are left out, so the figures for any edge that is made of them are only a rough guide.", "The remaining notes are on the crystal's structure and ground state.", "Few compounds of Pa have been made, so a missing competing phase is likelier than usual.", "r²SCAN can choose the wrong magnetic order, or give one to a crystal that really has none."], "caution": "Some of these results are doubtful; see the notes after them.", "structure": {"cell": {"a": 8.561, "b": 6.339, "c": 7.282, "beta": 115.15}, "sites": [["Cr", "4c", 0.0002, 0, 0.2517], ["Pa", "2a", 0, 0.5598, 0], ["Pa", "2b", 0, 0.4534, 0.5], ["O", "2a", 0, 0.9163, 0], ["O", "2b", 0, 0.0908, 0.5], ["O", "4c", 0.0105, 0.7195, 0.7097], ["O", "4c", 0.0181, 0.3258, 0.221], ["O", "4c", 0.2187, 0.0527, 0.8719], ["O", "4c", 0.2258, 0.0093, 0.3599]], "relaxed_in": "r²SCAN", "starting_structure": "a calculated one from the Alexandria database"}, "values": {"electron_mass_mₑ": 5.2, "electron_masses_by_direction_mₑ": {"along b": 3.4, "along a": 3.7, "normal to the ab plane": "over 50"}, "electron_density_of_states_mass_mₑ": 4.6, "effective_density_of_conduction_states_at_300_K_per_cm3": 2.4e+20, "distance_to_the_next_conduction_band_of_its_spin_eV": 0.0, "hole_mass_mₑ": 5.2, "hole_masses_by_direction_mₑ": {"along b": 2.6, "along c": 5.7, "normal to the bc plane": "over 50"}, "hole_density_of_states_mass_mₑ": 7.3, "effective_density_of_valence_states_at_300_K_per_cm3": 5e+20, "distance_to_the_next_valence_band_of_its_spin_eV": 0.06}, "ground_state": {"method": "r²SCAN", "program": "dft", "energy_above_hull_meV_per_atom": 146, "magnetic_order": "antiferromagnetic", "kind_of_order_is_decided_in_this_method": false}, "notes_on_the_results": {"notes": ["Electrons: 3.37 mₑ along b, 3.69 along a and 240 normal to the ab plane, with a harmonic mean of 5.25. Their density-of-states mass, with all bands and valleys, is 4.55 mₑ. At the edge's own wavevector, the next band of its spin lies 0.14 eV higher. Among the states within 0.1 eV of the edge, that vertical distance falls to zero.", "Holes: 2.62 mₑ along b, 5.72 along c and 55 normal to the bc plane, with a harmonic mean of 5.23. Their density-of-states mass, with all bands and valleys, is 7.31 mₑ. At the edge's own wavevector, the next band of its spin lies 0.27 eV lower. Among the states within 0.1 eV of the edge, that vertical distance falls to about 0.06 eV.", "The gap of these bands, 0.71 eV, is well under HSE06's, 2.00, but HSE06 can overstate the gaps of such compounds, so either may be the nearer.", "The magnetic cell is twice as large as the crystal's primitive cell. That folds the bands, so the next band can be the same one, brought from another wavevector.", "The remaining notes are on the crystal's structure and ground state.", "The crystal's relaxation began in space group C2/c with 14 atoms in the primitive cell, and didn't keep that symmetry.", "Without a U, the gap in r²SCAN of a compound with moments on an open d shell can be several times too narrow."], "on_the_method": {"known_error": "We have no test on magnets or on bands as narrow as its electrons' and holes', whose masses depend strongly on the functional, and whose real carriers often hop as small polarons."}}, "run_times": {"this_property": ["r²SCAN single point with band energies, 6 runs (28 atoms, 120 k-points, spin-polarised): from 28 s (bands at 2 k-points) to 5.7 min (bands at 320 k-points) on 16 vCPUs, summing to 17 min.", "BoltzTraP2, band interpolation and Boltzmann transport (28 atoms, 16 bands, 522 irreducible k-points): 8 s on 4 vCPUs (AMD EPYC).", "Together these used 4.5 vCPU-hours."]}}